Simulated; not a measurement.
{"formula": "ZnS", "space_group": "P3m1", "property": "band gap under pressure", "method": {"name": "r²SCAN, from cells of slightly less and more volume with the shape and atoms relaxed, at 0 K", "program": "dft", "known_error": "In our tests of r²SCAN on nine mostly stiff crystals without moments, the gap's dE/d ln V was on average 1.0 eV from the measured one and its dE/dP 7 meV per GPa, though a soft crystal's error per GPa can be many times that."}, "notes": ["The remaining notes are on the crystal's structure and ground state.", "The gap in r²SCAN is typically 20 to 30% too narrow, by our tests."], "structure": {"cell": {"a": 3.81, "c": 62.288}, "sites": [["Zn", "1a", 0, 0, 0], ["Zn", "1a", 0, 0, 0.1001], ["Zn", "1a", 0, 0, 0.2001], ["Zn", "1a", 0, 0, 0.3002], ["Zn", "1a", 0, 0, 0.5001], ["Zn", "1a", 0, 0, 0.6501], ["Zn", "1a", 0, 0, 0.8], ["Zn", "1b", "1/3", "2/3", 0.1501], ["Zn", "1b", "1/3", "2/3", 0.3501], ["Zn", "1b", "1/3", "2/3", 0.4502], ["Zn", "1b", "1/3", "2/3", 0.6001], ["Zn", "1b", "1/3", "2/3", 0.7001], ["Zn", "1b", "1/3", "2/3", 0.85], ["Zn", "1b", "1/3", "2/3", 0.9501], ["Zn", "1c", "2/3", "1/3", 0.05], ["Zn", "1c", "2/3", "1/3", 0.2501], ["Zn", "1c", "2/3", "1/3", 0.4002], ["Zn", "1c", "2/3", "1/3", 0.5501], ["Zn", "1c", "2/3", "1/3", 0.7501], ["Zn", "1c", "2/3", "1/3", 0.9], ["S", "1a", 0, 0, 0.0375], ["S", "1a", 0, 0, 0.1375], ["S", "1a", 0, 0, 0.2376], ["S", "1a", 0, 0, 0.3376], ["S", "1a", 0, 0, 0.5376], ["S", "1a", 0, 0, 0.6876], ["S", "1a", 0, 0, 0.8375], ["S", "1b", "1/3", "2/3", 0.1876], ["S", "1b", "1/3", "2/3", 0.3876], ["S", "1b", "1/3", "2/3", 0.4876], ["S", "1b", "1/3", "2/3", 0.6375], ["S", "1b", "1/3", "2/3", 0.7376], ["S", "1b", "1/3", "2/3", 0.8875], ["S", "1b", "1/3", "2/3", 0.9875], ["S", "1c", "2/3", "1/3", 0.0876], ["S", "1c", "2/3", "1/3", 0.2877], ["S", "1c", "2/3", "1/3", 0.4377], ["S", "1c", "2/3", "1/3", 0.5876], ["S", "1c", "2/3", "1/3", 0.7875], ["S", "1c", "2/3", "1/3", 0.9375]], "relaxed_in": "r²SCAN", "starting_structure": "a calculated one from the Materials Project"}, "values": {"gap_slope_with_pressure_meV_per_GPa": 58.9, "gap_slope_with_log_volume_eV": -4.63, "least_direct_gap_slope_with_log_volume_eV": -4.63, "hydrostatic_bulk_modulus_GPa": 78.5}, "measured": ["Measured on ZnS (zincblende, F-43m): bulk modulus 75 GPa.", "Measured on ZnS (sphalerite, F-43m): bulk modulus 75.2 GPa (isotropic polycrystal average).", "Measured on ZnS (cubic, F-43m): bulk modulus 77.1 GPa.", "Measured on ZnS (phase not stated): pressure slope of the gap 64 meV/GPa (linear coefficient).", "Measured on ZnS (phase not stated): pressure slope of the gap 57 meV/GPa (direct gap).", "Measured on ZnS (phase not stated): pressure slope of the gap 65 meV/GPa (direct gap E0)."], "ground_state": {"method": "r²SCAN", "program": "dft", "energy_above_hull_meV_per_atom": 0, "band_gap_eV": 2.72, "magnetic_order": "none"}, "notes_on_the_results": {"notes": ["With 2% less and more volume (steps of 0.02 in ln V), and the shape and atoms relaxed, the pressure changes by +1.64 and −1.50 GPa, which is a bulk modulus of 78.5 GPa. Each 1% of volume changes a by 0.34% and c by 0.32%.", "The r²SCAN gap changes by +93 meV when squeezed and by −92 meV when stretched, so dE/d ln V is −4.63 eV and dE/dP is 58.9 meV per GPa.", "The gap stays direct, so the least direct gap has nearly the same slope."]}, "run_times": {"this_property": ["r²SCAN relaxation in a fixed cell, 5 runs (40 atoms, 100 k-points): from 41 s (1 step) to 2.0 min (3 steps) on 16 vCPUs, summing to 5.3 min.", "r²SCAN single point with band energies, 3 runs (40 atoms, 36 k-points, bands at 19 k-points): 28 to 79 s each on 16 vCPUs (Intel Xeon), summing to 2.3 min.", "Together these used 2.0 vCPU-hours."]}}